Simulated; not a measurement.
{"molecule": "Nb(OEt)4", "what": "The cross section and rate for the ionisation of tetraethoxoniobium by electrons, with its polarisability, in the gas", "formula": "C8H20NbO4", "ligands": {"OEt": "ethoxo"}, "about": "Each species is calculated as one molecule in vacuum, in its lowest form found. Molecules are chosen to fill series, and some have never been made.", "series": ["The ions of M(OEt)4, in the gas", "The ions of NbX4, in the gas", "The ions of Nb(OEt)ₙ, in the gas"], "method": {"structure": "The lowest form found of the neutral, a doublet, from starts that the learned potential OrbMol-v2 proposed. It was relaxed in ωB97X-D3(BJ), in PySCF.", "cross_section": "The binary-encounter-Bethe (BEB) model of Kim and Rudd (Phys. Rev. A 50, 3954), a formula with no fitted constant, on the binding and kinetic energies of Hartree–Fock orbitals from PySCF 2.15.1. Those are in def2-TZVP. The level with the largest share (97%) of the orbital that ωB97X-D3(BJ)'s ion lacks is moved to ωB97M-V's vertical ionisation energy, as is any that lies above that, and the others keep Hartree–Fock's energies, which are often too deep. The rates depend strongly on those levels, so they're rougher than the peak. It's the total over all the ions that a collision gives, but leaves out excitation followed by autoionisation. Orbitals of like energies are listed together. Atoms beyond Ne have that basis uncontracted, and SBKJC core potentials, after Huo and Kim (Chem. Phys. Lett. 319, 576). Ionisation from those cores is left out.", "on_G₀W₀'s_levels": "The same sum, on ωB97X-D3(BJ)'s orbitals in that basis, with their binding energies from PySCF's G₀W₀ (density-fitted, by analytic continuation), and with no level moved. Each estimates a band of the photoelectron spectrum, without spin–orbit coupling, though beyond about 20 eV a real band often breaks up into satellites. Levels that DFT puts deeper than 40 eV only keep DFT's energies, and are marked so. A level's make-up is Löwdin's, in the free atoms' orbitals. Each spin has levels of its own, which only roughly stand for the ion's multiplets.", "dipole_and_polarisability": "ωB97M-V without its VV10 term, in PySCF, with all electrons in x2c-TZVPPall and diffuse functions. The polarisability is the electronic part alone, from the dipole in small static fields."}, "checks_against_measurements": ["On 1 measured peak cross section of a transition metal's compound, BEB on Hartree–Fock's levels is off by 0.30 Å² (2.0%), but that is too few to judge. BEB on G₀W₀'s levels is off by 9.7%.", "The rates, and the cross sections away from the peak, aren't checked.", "On 23 measured first photoelectron bands of transition metals' compounds (mostly closed shells), G₀W₀ is off by a mean of 0.25 eV (2.6%) and at most 0.7 eV, which passes the limit of 5% that was set beforehand. Their deeper levels aren't checked.", "On 16 measured polarisabilities (of hydrides, halides, three metallocenes and OsO4), ωB97M-V is off by a mean of 0.31 Å³ (3.6%), which passes the limit of 6% that was set beforehand, as do its trends. It had no case like this one, so this counts as unchecked."], "vertical_ionisation_energy_eV": {"ωB97M-V": 6.1, "PBE0-D3(BJ)": 5.96, "r²SCAN-D4": 5.73, "B2GP-PLYP-D3(BJ)": 5.73}, "Hartree–Fock_orbitals_[binding_eV,kinetic_eV,electrons]": [[8.6, 58.7, 1, "moved to the ionisation energy"], [11.4, 52.7, 5], [11.7, 52.9, 3], [11.9, 53.2, 1], [12.4, 46.8, 4], [12.6, 43.0, 3], [14.2, 34.6, 8], [14.4, 34.3, 4], [14.6, 32.7, 4], [15.7, 46.0, 4], [16.1, 43.2, 4], [16.8, 38.5, 4], [17.3, 34.9, 4], [17.4, 33.4, 4], [17.7, 33.5, 4], [22.6, 40.0, 8], [27.2, 40.0, 8], [35.4, 70.2, 8], [45.6, 46.0, 1], [46.9, 45.3, 2], [48.1, 45.2, 3], [76.4, 31.0, 2], [306.1, 436.0, 16], [558.6, 794.4, 8]], "BEB_cross_section_Å²": {"8 eV": 0.259, "10 eV": 0.511, "12 eV": 0.84, "15 eV": 2.86, "20 eV": 8.92, "30 eV": 18.9, "50 eV": 28.1, "70 eV": 30.7, "100 eV": 30.7, "200 eV": 25.2, "500 eV": 15.2, "1000 eV": 9.31}, "its_peak": {"eV": 83, "Å²": 31.0}, "BEB_rate_coefficient_for_Maxwellian_electrons_m³_per_s": {"kT = 2 eV": {"value": 8.4e-16, "with_the_methods'_highest_and_lowest_ionisation_energies": [8.4e-16, 1e-15]}, "kT = 3 eV": {"value": 5.3e-15, "with_the_methods'_highest_and_lowest_ionisation_energies": [5.3e-15, 5.8e-15]}, "kT = 5 eV": {"value": 3.3e-14, "with_the_methods'_highest_and_lowest_ionisation_energies": [3.3e-14, 3.5e-14]}, "kT = 10 eV": {"value": 1.9e-13, "with_the_methods'_highest_and_lowest_ionisation_energies": [1.9e-13, 1.9e-13]}}, "on_G₀W₀'s_levels": {"G₀W₀_levels_[binding_eV,kinetic_eV,electrons,make-up]": [[6.1, 55.8, 1, "66% Nb 4d"], [9.9, 56.7, 4, "71% O 2p"], [10.1, 57.8, 3, "70% O 2p"], [10.3, 56.0, 2, "66% O 2p"], [10.6, 51.2, 1, "53% O 2p"], [10.9, 50.2, 2, "51% O 2p, 22% C 2p"], [11.1, 49.0, 2, "44% O 2p, 26% C 2p"], [11.4, 43.5, 2, "34% O 2p, 26% C 2p"], [13.2, 35.0, 9, "46% C 2p, 34% H 1s"], [13.4, 33.8, 4, "46% C 2p, 33% H 1s"], [13.6, 32.2, 3, "48% C 2p, 34% H 1s"], [14.2, 45.3, 4, "48% C 2p, 35% O 2p"], [14.5, 41.8, 4, "53% C 2p, 29% O 2p"], [15.3, 39.2, 4, "44% C 2p, 30% O 2p"], [15.8, 34.9, 6, "47% C 2p, 24% O 2p"], [16.0, 31.2, 4, "53% C 2p, 22% H 1s"], [16.1, 33.8, 2, "48% C 2p, 24% O 2p"], [20.0, 41.2, 2, "31% H 1s, 31% C 2s"], [20.1, 41.5, 6, "31% C 2s, 30% H 1s"], [23.8, 41.7, 8, "50% C 2s, 26% H 1s"], [29.7, 70.1, 8, "62% O 2s"], [41.3, 45.2, 2, "94% Nb 4p", "DFT's"], [42.2, 45.0, 4, "94% Nb 4p", "DFT's"], [67.0, 31.1, 2, "96% Nb 4s", "DFT's"], [280.1, 435.5, 16, "99% C 1s", "DFT's"], [522.4, 793.8, 8, "100% O 1s", "DFT's"]], "BEB_cross_section_Å²": {"8 eV": 0.273, "10 eV": 0.553, "12 eV": 1.82, "15 eV": 5.12, "20 eV": 12.9, "30 eV": 24.4, "50 eV": 34.1, "70 eV": 36.6, "100 eV": 36.0, "200 eV": 29.1, "500 eV": 17.3, "1000 eV": 10.6}, "its_peak": {"eV": 78, "Å²": 36.7}, "BEB_rate_coefficient_for_Maxwellian_electrons_m³_per_s": {"kT = 2 eV": 1.3e-15, "kT = 3 eV": 8.1e-15, "kT = 5 eV": 4.8e-14, "kT = 10 eV": 2.5e-13}, "agreement": "Its first level, at 6.09 eV, is within 1% of ωB97M-V's vertical ionisation energy. Its peak is 18% above that on Hartree–Fock's levels, and its rate at kT = 3 eV is 54% above theirs."}, "in_ωB97M-V": {"dipole_moment_D": 0.11, "mean_polarisability_Å³": 24.2}, "atoms_in_ωB97X-D3(BJ)_Å": "Nb 0.000 0.000 0.000; C 1.705 -2.141 -1.960; C 1.150 -2.752 -0.679; O 0.666 -1.774 0.216; H 0.925 -1.578 -2.500; H 2.082 -2.925 -2.635; H 2.535 -1.453 -1.734; H 1.936 -3.333 -0.164; H 0.329 -3.452 -0.919; C 2.430 2.754 -0.464; C 1.783 1.945 -1.580; O 0.546 1.401 -1.172; H 1.763 3.572 -0.147; H 2.631 2.118 0.413; H 3.382 3.194 -0.803; H 2.462 1.135 -1.907; H 1.599 2.585 -2.461; C -3.132 -0.909 1.137; C -2.792 -1.191 -0.320; O -1.693 -0.430 -0.775; H -2.278 -1.141 1.796; H -3.986 -1.524 1.464; H -3.398 0.151 1.276; H -2.561 -2.265 -0.450; H -3.659 -0.963 -0.963; C -1.064 2.601 1.891; C 0.112 1.837 2.484; O 0.499 0.738 1.687; H -0.815 2.983 0.887; H -1.949 1.952 1.803; H -1.333 3.458 2.528; H -0.141 1.467 3.494; H 0.983 2.508 2.592", "run_times": ["ωB97X-D3(BJ) relaxations of a neutral species, with its vibrations, and its single points in four functionals and with spin–orbit coupling, and its ions at that structure, its Hartree–Fock orbitals and its dipole in small fields, in PySCF (33 atoms): 3,422 s on 16 vCPUs (AMD EPYC).", "ωB97X-D3(BJ) single points of a neutral and its cation, with the neutral's Hartree–Fock orbitals and G0W0 levels, in PySCF (33 atoms): 1,077 s on 16 vCPUs (Intel Xeon)."]}